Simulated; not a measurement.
{"formula": "C8H30N4O24Sc2", "space_group": "P-1", "property": "orbital make-up of the electronic states", "method": {"name": "r²SCAN+rVV10, with Löwdin's projections of the states", "program": "our DFT code", "known_error": "In our tests on 61 crystals, our DFT code and VASP agreed within 0.05 eV on a centre and 1 point on a share nine times in ten, but another choice of orbitals often changes a share by 10 to 60% of itself, and typically moves a centre by 0.1 eV, or by 0.3 for an early metal's d and 0.7 for a metal's p."}, "notes": ["Our DFT code projects the states on free atoms' orbitals, made orthogonal by Löwdin's method, and our own script averages over energy, so counts and shares are approximate.", "A shell's centre is the mean energy of the middle 80% of its filled states, over all its element's atoms, and its marks are the means around their 10% and 90% points. Its count includes its share of the bonds, so a formally empty shell has one too.", "What a shell has below the lowest energy that is counted, as in the 2s bands of N, O and F, is left out, so its count can be short.", "Energies are from the valence-band top, and states are counted down to −12 eV. A shell may have gaps between its marks, so its centre is a mean and needn't be a level. Weight in a distant band can pull a mark far out, and the centre too.", "The shares of the highest filled and the lowest empty state are means over any states that are degenerate with them. Those within 0.3 eV can differ, since a flatter band nearby can outweigh that state.", "The rest of the states lies in shells that aren't named, such as most elements' outer s, or in no orbital, as between the atoms. Most metals' empty p shells aren't projected on, so their neighbours' counts and shares take in part of that weight.", "The d shell of Sc is wide enough to take in part of the neighbours' states, so its weight in the filled states can be too high.", "The remaining notes are on the crystal's structure and ground state.", "In a crystal of molecules, the gap in r²SCAN+rVV10 was typically 35 to 45% narrower than by G₀W₀ in our tests."], "values": {"filled_shells": {"N 2p": {"electrons_per_atom": 1.8, "centre_eV": -7.82, "lower_mark_eV": -8.3, "upper_mark_eV": -7.1}, "H 1s": {"electrons_per_atom": 0.6, "centre_eV": -5.55, "lower_mark_eV": -9.6, "upper_mark_eV": -1.6}, "Sc 3d": {"electrons_per_atom": 1.1, "centre_eV": -3.14, "lower_mark_eV": -6.5, "upper_mark_eV": -1.1}, "C 2p": {"electrons_per_atom": 2.8, "centre_eV": -4.95, "lower_mark_eV": -8.4, "upper_mark_eV": -2.0}, "O 2p": {"electrons_per_atom": 4.7, "centre_eV": -3.37, "lower_mark_eV": -8.0, "upper_mark_eV": -0.7}}, "shares_within_0.3_eV_of_the_valence_band_top_percent": {"O 2p": 82, "H 1s": 8, "C 2p": 8, "the rest": 2}, "shares_within_0.3_eV_of_the_conduction_band_bottom_percent": {"O 2p": 54, "N 2p": 37, "Sc 3d": 4, "H 1s": 1, "the rest": 4}, "shares_of_the_highest_filled_state_percent": {"O 2p": 68, "C 2p": 15, "H 1s": 14, "the rest": 3}, "shares_of_the_lowest_empty_state_percent": {"O 2p": 51, "N 2p": 35, "Sc 3d": 7, "H 1s": 1, "the rest": 5}}, "structure": {"cell": {"a": 7.513, "b": 9.183, "c": 9.665, "alpha": 85.24, "beta": 83.2, "gamma": 69.34}, "sites": [["N", "2i", 0.0321, 0.2437, 0.1277], ["N", "2i", 0.2708, 0.1453, 0.7972], ["H", "2i", 0.0111, 0.6178, 0.1794], ["H", "2i", 0.0993, 0.8565, 0.4059], ["H", "2i", 0.0806, 0.5239, 0.5993], ["H", "2i", 0.1294, 0.7888, 0.5824], ["H", "2i", 0.1826, 0.5979, 0.2663], ["H", "2i", 0.1796, 0.9601, 0.0817], ["H", "2i", 0.2326, 0.3545, 0.3797], ["H", "2i", 0.2634, 0.2596, 0.5465], ["H", "2i", 0.3183, 0.509, 0.6177], ["H", "2i", 0.3697, 0.9139, 0.4648], ["H", "2i", 0.3932, 0.8913, 0.1147], ["H", "2i", 0.3807, 0.3784, 0.8761], ["H", "2i", 0.4122, 0.869, 0.8259], ["H", "2i", 0.4399, 0.7348, 0.7223], ["H", "2i", 0.455, 0.7534, 0.3527], ["Sc", "2i", 0.3039, 0.6524, 0.9945], ["C", "2i", 0.1941, 0.7712, 0.4745], ["C", "2i", 0.222, 0.504, 0.5431], ["C", "2i", 0.2967, 0.3484, 0.4768], ["C", "2i", 0.3863, 0.791, 0.4563], ["O", "2i", 0.0012, 0.8434, 0.9552], ["O", "2i", 0.0893, 0.6192, 0.8662], ["O", "2i", 0.1517, 0.5834, 0.1732], ["O", "2i", 0.1679, 0.1016, 0.7335], ["O", "2i", 0.1679, 0.1968, 0.1967], ["O", "2i", 0.2109, 0.6208, 0.4334], ["O", "2i", 0.2304, 0.2883, 0.8172], ["O", "2i", 0.2838, 0.8624, 0.0984], ["O", "2i", 0.4038, 0.765, 0.8205], ["O", "2i", 0.4212, 0.0488, 0.8427], ["O", "2i", 0.4495, 0.4381, 0.91], ["O", "2i", 0.5014, 0.6966, 0.5603]], "relaxed_in": "r²SCAN+rVV10", "starting_structure": "a measured one from the Crystallography Open Database"}, "ground_state": {"method": "r²SCAN+rVV10", "program": "our DFT code", "energy_above_hull_meV_per_atom": 382, "magnetic_order": "none"}, "run_times": {"this_property": ["Our DFT code, r²SCAN+rVV10 single point with density of states (68 atoms, 36 k-points, 336-point k-mesh for the density of states): 4.7 min on 16 vCPUs (Intel Xeon)."]}}